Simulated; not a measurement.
{"formula": "Fe2TiGe", "space_group": "P4/mmm", "property": "Bader charges", "method": {"name": "r²SCAN, with Bader's analysis of the density", "program": "our DFT code", "known_error": "In our tests on over 100 crystals, our DFT code's and VASP's mean charges of an element differed by 0.01 e in the median, and by about 0.3 e at most, in perchlorates, where our DFT code's match a calculation with all the electrons."}, "notes": ["A Bader charge is not an oxidation state: in a salt it's usually smaller, and in an alloy it also counts how the atoms share the space.", "Our own script averages the atoms' charges, and gives any maximum of the density on a bond between two like atoms of a non-metal or metalloid to those atoms.", "Electrons between the atoms, as in an electride, count as an atom's unless the density has a maximum there.", "The remaining notes are on the crystal's structure and ground state.", "r²SCAN puts the magnetic metals Cr, Fe and Co too low in energy beside many of their compounds, so one that has been made can seem unstable, most of all where that element is among its competing phases.", "r²SCAN can give a metal moments that are too large, or that the real one lacks, and can choose the wrong order."], "caution": "The crystal's structure or ground state is in some doubt; see the notes after the results.", "values": {"mean_charges_e": {"Fe": -0.16, "Ti": 1.29, "Ge": -0.98}, "mean_basin_volumes_Å3": {"Fe": 13.3, "Ti": 9.8, "Ge": 17.7}}, "structure": {"cell": {"a": 3.73, "c": 3.888}, "sites": [["Fe", "2e", 0, 0.5, 0.5], ["Ti", "1a", 0, 0, 0], ["Ge", "1c", 0.5, 0.5, 0]], "relaxed_in": "r²SCAN", "starting_structure": "a calculated one from the Open Quantum Materials Database"}, "ground_state": {"method": "r²SCAN", "program": "our DFT code", "energy_above_hull_meV_per_atom": 127, "magnetic_order": "ferrimagnetic"}, "notes_on_the_results": {"notes": ["The remaining notes are on the crystal's structure and ground state.", "The crystal's relaxation moved far from the starting structure.", "Another structure of this formula, one from the Materials Project in space group Fm-3m, lies 32 meV per atom below the crystal."]}, "run_times": {"this_property": ["Our DFT code, r²SCAN single point with Bader charges (4 atoms, 3,920 k-points, spin-polarised): 48 s on 4 vCPUs (AMD EPYC)."]}}